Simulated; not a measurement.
{"formula": "CaPbZnCl6", "space_group": "P-31c", "property": "Bader charges", "method": {"name": "r²SCAN+rVV10, with Bader's analysis of the density", "program": "our DFT code", "known_error": "In our tests on over 100 crystals, our DFT code's and VASP's mean charges of an element differed by 0.01 e in the median, and by about 0.3 e at most, in perchlorates, where our DFT code's match a calculation with all the electrons."}, "notes": ["A Bader charge is not an oxidation state: in a salt it's usually smaller, and in an alloy it also counts how the atoms share the space.", "Our own script averages the atoms' charges, and gives any maximum of the density on a bond between two like atoms of a non-metal or metalloid to those atoms.", "The values leave out spin–orbit coupling.", "The remaining notes are on the crystal's structure and ground state.", "Without spin–orbit coupling, the gap in r²SCAN+rVV10 of a halide of Tl or Pb is typically about 10% too narrow.", "With spin–orbit coupling a gap in r²SCAN+rVV10 is usually too narrow, so it needn't be nearer the real one than the gap without."], "structure": {"cell": {"a": 6.698, "c": 12.157}, "sites": [["Ca", "2c", "1/3", "2/3", 0.25], ["Pb", "2b", 0, 0, 0], ["Zn", "2d", "2/3", "1/3", 0.25], ["Cl", "12i", 0.0287, 0.3728, 0.6322]], "relaxed_in": "r²SCAN+rVV10", "starting_structure": "a calculated one from the Alexandria database"}, "values": {"mean_charges_e": {"Ca": 1.6, "Pb": 1.38, "Zn": 1.24, "Cl": -0.7}, "mean_basin_volumes_Å3": {"Ca": 13.0, "Pb": 24.4, "Zn": 10.3, "Cl": 31.2}}, "ground_state": {"method": "r²SCAN+rVV10", "program": "our DFT code", "energy_above_hull_meV_per_atom": 49, "magnetic_order": "none"}, "run_times": {"this_property": ["Our DFT code, r²SCAN+rVV10 single point with Bader charges (18 atoms, 108 k-points): 12 s on 16 vCPUs (Intel Xeon)."]}}